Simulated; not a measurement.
{"formula": "Eu2VO4(CO3)", "space_group": "P-1", "property": "orbital make-up of the electronic states", "method": {"name": "r²SCAN, with Löwdin's projections of the states", "program": "our DFT code", "known_error": "In our tests on 61 crystals, our DFT code and VASP agreed within 0.05 eV on a centre and 1 point on a share nine times in ten, but another choice of orbitals often changes a share by 10 to 60% of itself, and typically moves a centre by 0.1 eV, or by 0.3 for an early metal's d and 0.7 for a metal's p."}, "notes": ["Our DFT code projects the states on free atoms' orbitals, made orthogonal by Löwdin's method, and our own script averages over energy, so counts and shares are approximate.", "A shell's centre is the mean energy of the middle 80% of its filled states, over all its element's atoms, and its marks are the means around their 10% and 90% points. Its count includes its share of the bonds, so a formally empty shell has one too.", "What a shell has below the lowest energy that is counted, as in the 2s bands of N, O and F, is left out, so its count can be short.", "Energies are from the Fermi level, and states are counted down to −12 eV. A shell may have gaps between its marks, so its centre is a mean and needn't be a level. Weight in a distant band can pull a mark far out, and the centre too.", "Densities of states are of both spins, and are converged to about 5%, except beside narrow peaks and in dips. Those at the Fermi level are averaged over about 0.1 eV, so beside a steep edge they take in its tail.", "The rest of the states lies in shells that aren't named, such as most elements' outer s, or in no orbital, as between the atoms. Most metals' empty p shells aren't projected on, so their neighbours' counts and shares take in part of that weight.", "The d shell of Eu is wide enough to take in part of the neighbours' states, so its weight in the filled states and at the Fermi level can be too high.", "These states are calculated without spin–orbit coupling, which would split Eu 4f.", "The remaining notes are on the crystal's structure and ground state.", "r²SCAN can make the volume of a compound of divalent Eu 5% too small. It also binds trivalent Eu too weakly, by about 0.6 eV for each Eu atom beyond its usual error, in our test against measurement.", "r²SCAN can choose the wrong magnetic order in a metal."], "caution": "The crystal's structure or ground state is in some doubt; see the notes after the results.", "values": {"filled_shells": {"Eu 5d": {"electrons_per_atom": 0.9, "centre_eV": -5.13, "lower_mark_eV": -8.2, "upper_mark_eV": -3.2}, "Eu 4f": {"electrons_per_atom": 6.6, "centre_eV": -0.71, "lower_mark_eV": -1.1, "upper_mark_eV": -0.3}, "V 3d": {"electrons_per_atom": 3.0, "centre_eV": -5.64, "lower_mark_eV": -6.1, "upper_mark_eV": -4.6}, "C 2p": {"electrons_per_atom": 1.4, "centre_eV": -7.63, "lower_mark_eV": -8.0, "upper_mark_eV": -6.6}, "O 2p": {"electrons_per_atom": 4.7, "centre_eV": -4.56, "lower_mark_eV": -7.5, "upper_mark_eV": -2.7}}, "states_at_the_fermi_level_per_eV_per_atom": 0.93, "mean_states_per_eV_per_atom_in_ranges_from_the_fermi_level": {"−1.5 to 0 eV": 0.79, "−0.3 to 0 eV": 0.33, "0 to 0.3 eV": 0.28, "0 to 1.5 eV": 0.094}, "shares_at_the_fermi_level_percent": {"Eu 4f": 95, "O 2p": 3, "V 3d": 1, "the rest": 1}, "states_at_the_fermi_level_per_eV_per_atom_of_its_element": {"Eu 5d": 0.024, "Eu 4f": 4.9, "V 3d": 0.055, "C 2p": 0.009, "O 2p": 0.042}}, "structure": {"cell": {"a": 6.721, "b": 6.761, "c": 7.046, "alpha": 94.32, "beta": 117.33, "gamma": 91.92}, "sites": [["Eu", "2i", 0.198, 0.372, 0.2958], ["Eu", "2i", 0.2515, 0.105, 0.7972], ["V", "2i", 0.2525, 0.8539, 0.2759], ["C", "2i", 0.3295, 0.5981, 0.7701], ["O", "2i", -0.0127, 0.2864, 0.9028], ["O", "2i", 0.1573, 0.0296, 0.4015], ["O", "2i", 0.1954, 0.7309, 0.7643], ["O", "2i", 0.241, 0.4255, 0.663], ["O", "2i", 0.3802, 0.9718, 0.1516], ["O", "2i", 0.4154, 0.6941, 0.4425], ["O", "2i", 0.4575, 0.3673, 0.1246]], "relaxed_in": "r²SCAN", "starting_structure": "a guess, made by putting other elements into another crystal's structure, and relaxing or resizing it with learned potentials"}, "ground_state": {"method": "r²SCAN", "program": "our DFT code", "energy_above_hull_meV_per_atom": 0, "magnetic_order": "ferromagnetic", "kind_of_order_is_decided_in_this_method": false}, "notes_on_the_results": {"notes": ["Within 1.5 eV of the Fermi level the density of states, per eV and atom and averaged over about 0.1 eV, is highest (2.36) at −0.55 eV. It stays above half of that from −0.62 to −0.43 eV. Unaveraged, it is under 0.002, as in a gap or a very light band, from about +0.07 to +1.37 eV.", "The remaining notes are on the crystal's structure and ground state.", "Its Eu has a moment of about 6 μB, which marks it as trivalent, or nearly so. The real trivalent ion has no moment in its ground state, since its orbital moment, which is left out here, cancels its spin. r²SCAN also puts its one empty majority-spin 4f level at or just above the Fermi level, which closes any real gap or makes it far too narrow.", "The magnetic order is undecided, since the lowest states are too close to rank with confidence.", "The ground state's Fermi level lies less than 0.1 eV above a gap of about 0.4 eV, with 2 electrons between them for every 22 atoms, and less than 0.1 eV below a gap of about 1.3 eV, with 2 holes between them for every 22 atoms. r²SCAN puts europium's filled 4f states too high, which often closes a gap, and then makes its magnetic order unreliable. In that functional the crystal's electrons nearly fill whole bands, so the real one may well be a semiconductor."]}, "run_times": {"this_property": ["Our DFT code, r²SCAN single point with density of states (22 atoms, 6×6×6 k-mesh, 1,210-point k-mesh for the density of states, spin-polarised): 13 min on 16 vCPUs (Intel Xeon)."]}}